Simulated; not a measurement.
{"formula": "CaSiP2", "space_group": "I-42d", "property": "surface energy and band edges", "of": {"face": "(1 0 1)", "termination": "half a plane of P, with Ca at 0.64 Å beneath it as cut"}, "method": {"name": "r²SCAN on a slab, with HSE06 for the band edges that are marked so", "program": "dft", "known_error": "In our tests on ten faces, ionisation energies were on average 0.4 eV off in HSE06 and 0.8 in r²SCAN, and up to 1.1 and 1.7 too low (MgO), and seven faces' affinities 0.3 and 0.4 eV off on average, and up to 0.9 and 1.2; the surface energy is untested."}, "notes": ["The band edges are the crystal's own, and leave out the face's states in the gap.", "The cut leaves half of one plane on each side, and a face that ends in a whole plane can have very different values.", "The slab is bare and stoichiometric. A learned potential (PET-OMat) chose its cut and starting positions, from which r²SCAN relaxed it, with its middle held. A reconstruction may have been missed.", "The remaining notes are on the crystal's structure and ground state.", "The gap in r²SCAN is typically 20 to 30% too narrow, by our tests."], "caution": "Some of these results are doubtful; see the notes after them.", "structure": {"cell": {"a": 6.594, "c": 7.969}, "sites": [["Ca", "4a", 0, 0, 0], ["Si", "4b", 0, 0, 0.5], ["P", "8d", 0.3278, 0.25, 0.125]], "relaxed_in": "r²SCAN", "starting_structure": "a calculated one from the Alexandria database", "slab": {"atoms": 64, "thickness_A": 20.3, "surface_cell": {"a": 6.59, "b": 10.34, "gamma": 90.0}}}, "values": {"surface_energy_J_per_m2": null, "ionisation_energy_eV": 4.22, "electron_affinity_eV": 2.57, "ionisation_energy_hse06_eV": 4.47, "electron_affinity_hse06_eV": 2.42, "gap_at_face_eV": 0.9, "empty_surface_states_below_conduction_bottom_eV": 0.75, "tensile_surface_stress_averaged_over_directions_N_per_m": 0.0, "outer_atoms_move_out_from_slab_middle_A": {"P": 0.18}}, "ground_state": {"method": "r²SCAN", "program": "dft", "energy_above_hull_meV_per_atom": 27, "magnetic_order": "none"}, "notes_on_the_results": {"notes": ["Relaxed in a learned potential, the crystal would itself distort in this face's cell. That may have lowered the surface energy by up to 0.09 J/m², so it isn't given as a value. The slab's free planes may have distorted too, so its other values are less sure.", "The cut breaks 8.8 Ca–P (2.90 Å) and 2.9 Si–P (2.24 Å) bonds per nm², besides 8.8 Ca–P (3.60 Å) contacts, for the two new faces together.", "Another cut of this face, which the learned potential puts about as low or lower, wasn't calculated to the end or failed a check.", "The remaining notes are on the crystal's structure and ground state.", "Another structure of this formula, one from the Materials Project in space group P4_12_12, lies 13 meV per atom below the crystal."]}, "run_times": {"this_property": ["The learned potential PET-OMat, first guess at the structure, which DFT may not use (8 atoms): 10 s on 4 vCPUs (AMD EPYC).", "The learned potential PET-OMat, screening and relaxations of candidate slabs, 3 runs (at most 128 atoms): from 85 s (1 face) to 7.9 min (13 faces) on 16 vCPUs, summing to 12 min.", "r²SCAN relaxation in a fixed cell, 6 runs (cell with vacuum): from 19 s (24 atoms, 9 k-points, 6 steps) to 1.9 min (64 atoms, 12 k-points, 9 steps) on 16 vCPUs (Intel Xeon), summing to 5.6 min.", "r²SCAN single point, 10 runs: from 9 s (24 atoms, 4 k-points, cell with vacuum) to 99 s (8 atoms, 1,053 k-points) on 4 vCPUs (Intel Xeon), summing to 5.9 min.", "r²SCAN single point, 10 runs: from 24 s (48 atoms, 6 k-points, cell with vacuum) to 3.6 min (64 atoms, 54 k-points, cell with vacuum) on 16 vCPUs (Intel Xeon), summing to 12 min.", "r²SCAN single point with band energies, 3 runs (cell with vacuum): from 57 s (40 atoms, 16 k-points, bands at 20 k-points) to 1.9 min (64 atoms, 15 k-points, bands at 14 k-points) on 16 vCPUs (Intel Xeon), summing to 4.2 min.", "r²SCAN single point with band energies (8 atoms, 75 k-points, bands at 1 k-point): 8 s on 4 vCPUs (Intel Xeon).", "HSE06 single point with band energies (8 atoms, 75 k-points, bands at 4 k-points): 21 s on 16 vCPUs (Intel Xeon).", "HSE06 single point, 3 runs (cell with vacuum): from 24 s (24 atoms, 4 k-points) to 3.5 min (48 atoms, 6 k-points) on 16 vCPUs (Intel Xeon), summing to 4.4 min.", "Together these used 11 vCPU-hours.", "These runs were for 5 cuts of its faces together."]}}